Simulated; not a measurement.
{"formula": "NiAuZn", "space_group": "I4mm", "property": "Mössbauer parameters", "of": {"nucleus": "197Au"}, "method": {"name": "r²SCAN", "program": "dft", "known_error": "Those of linear gold(I) were 11 to 38% too small, and those of square-planar gold(III) up to 1.9 mm/s off, most of all where the measured one is near zero."}, "notes": ["Spin–orbit coupling is left out, which can move the gradients at and beside Au. In our tests it moved some heavy elements' by next to nothing, and Bi's in Bi₂Se₃ by over half."], "values": {"sites": {"Au": {"isomer_shift_mm_per_s": null, "quadrupole_splitting_mm_per_s": 0.62, "Vzz_1e21_V_per_m2": 5.87, "asymmetry": 0, "Vzz_axis": "along c"}}}, "structure": {"cell": {"a": 2.819, "c": 10.35}, "sites": [["Ni", "2a", 0, 0, 0], ["Au", "2a", 0, 0, 0.3249], ["Zn", "2a", 0, 0, 0.6403]], "relaxed_in": "r²SCAN", "starting_structure": "a calculated one from the Alexandria database"}, "ground_state": {"method": "r²SCAN", "program": "dft", "energy_above_hull_meV_per_atom": 65, "magnetic_order": "none"}, "notes_on_the_results": {"notes": ["The parameters are for atoms at rest. Velocities are for the γ ray of 77.3 keV. The splitting has the sign of eQVzz, for the ground level's tabulated quadrupole moment Q of +547 mb (Stone, IAEA, INDC(NDS)-0833, 2021).", "At Au the isomer shift comes out as +1.55 mm/s.", "By Löwdin's projections in the DFT code, Au's d orbitals hold 9.75 electrons, and dxy + dx²−y² − (dxz + dyz)/2 − dz² is −0.01, with z along the axis of Vzz. These counts move charge from anions to cations, so they compare only between sites with like neighbours, and to about 0.03 electron. A positive imbalance makes Vzz more positive, but uneven p orbitals, which aren't counted, often outweigh it.", "The isomer shift is against a source in Pt, from the density at the nucleus by a straight line that is fitted to the measured shifts of 12 sites. It misses those by nearly a fifth of their range, so the shift isn't given as a value."]}, "run_times": {"this_property": ["r²SCAN single point with electric field gradients (3 atoms, 24,696 k-points): 1.8 min on 4 vCPUs (Intel Xeon).", "r²SCAN single point with electric field gradients on a coarser k-mesh as a check (3 atoms, 10,800 k-points): 34 s on 4 vCPUs (Intel Xeon).", "r²SCAN single point (3 atoms, 6,561 k-points): 49 s on 4 vCPUs (Intel Xeon).", "Together these used 13 vCPU-minutes."]}}